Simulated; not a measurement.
{"formula": "MgCrPd6", "space_group": "P4/mmm", "property": "altermagnetism and spin splitting", "method": {"name": "r²SCAN", "program": "dft", "known_error": "Its classing of a given order agreed with a second analysis for all 137 antiferromagnets in our tests, so it is as sure as the calculated order and structure."}, "notes": ["In the calculated order, spins are opposed in all of the Cr–Cr pairs at 3.91 Å and in none at 5.52 Å. The real crystal's pattern can be another.", "The remaining notes are on the crystal's structure and ground state.", "r²SCAN can give a metal moments that are too large, or that the real one lacks, and can choose the wrong order."], "values": {"is_altermagnet": false, "largest_spin_moment_within_a_sphere_μB": 3.36}, "structure": {"cell": {"a": 3.907, "c": 7.838}, "sites": [["Mg", "1a", 0, 0, 0], ["Cr", "1b", 0, 0, 0.5], ["Pd", "1c", 0.5, 0.5, 0], ["Pd", "1d", 0.5, 0.5, 0.5], ["Pd", "4i", 0, 0.5, 0.2542]], "relaxed_in": "r²SCAN", "starting_structure": "a calculated one from the Alexandria database"}, "ground_state": {"method": "r²SCAN", "program": "dft", "energy_above_hull_meV_per_atom": 0, "magnetic_order": "antiferromagnetic"}, "notes_on_the_results": {"notes": ["It isn't an altermagnet, since a translation takes one spin's atoms to the other's, which makes the two spins' bands the same at every k-point. None of the orders that were searched is one."]}}